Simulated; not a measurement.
{"material": "amorphous Y₂O₃ on GaP", "family": "amorphous insulators on silicon, germanium and other cubic channels", "design": {"channel": "GaP", "host": "Y", "guest": null, "share": 0.2, "nitrogen": 0}, "what": "one periodic stack of amorphous Y₂O₃ and GaP(001), with two interfaces", "formula": "Ga48Y46O81P40", "method": "A stack is periodic, with two abrupt interfaces on GaP(001), and has no native oxide, interlayer, hydrogen or fixed charge. Both of the channel's faces end in Ga. The insulator has just enough extra anions to take the electrons of the faces' cut bonds. The insulator was melted and quenched between the faces by the learned potential PET-MAD, with every mass set to 25 u, under restraints that keep the channel whole, its back bonds free of anions, the anions apart and the film unpolarised. Then r²SCAN relaxed it for up to about eight steps at one k-point, with the channel's inner planes held, and lined up the two sides by the potentials at their atoms. The insulator's edges are medians over 6 cells of the glass alone, which PET-MAD quenched and r²SCAN relaxed. They are from PBE0 with 1/ε∞ of exact exchange, in one snapshot of PET-MAD's zero-point and 300 K vibrations. The channel's edges are HSE06's at r²SCAN's lattice, with the valence edge raised as spin–orbit coupling raises r²SCAN's. The code is our DFT code, but for the channel's lattice and spin–orbit shift and the glass's ε∞, which are VASP's.", "check_against_measurements": {"summary": "This method failed its check, against internal photoemission from one group on 12 channels and photoemission from seven groups on silicon. Between channels, a change in the insulator's conduction edge over the channel's valence edge was 0.68 eV off (root mean square), where 0.5 was allowed and predicting no change gives 0.70. A change of insulator was 0.69 eV off for electrons, against 0.64, and 0.87 for holes, against 0.92. Without silica, both were about twice as far off as predicting no change. Against internal photoemission, the conduction edges of insulators other than silica lay 0.5 eV too low on silicon, on average, and 0.5 eV too high on germanium. Barriers for holes were 0.7 eV too high on average, and Al₂O₃'s and HfO₂'s on silicon 0.9 to 2.3 eV too high. Nine of the alloy channels weren't compared, SiGe among them. The channel's gap, which the barrier for electrons subtracts, is unchecked, as are the density, the permittivity and the bonds.", "properties": {}}, "caveats": ["The potential feels no long-range field, and it sets where the ions near the interface end up, and so the interface's dipole. Melting eight pairs again in r²SCAN moved their mean barriers by up to 0.7 eV, and the standard errors leave that out.", "A stack has a gap if r²SCAN gives it over 0.3 eV at its one k-point. The others are averaged in, and the mean is unsound if they are the majority.", "By our own rule, a cell is partly crystallised if its cations' strongest Bragg peak is over half a perfect crystal's. Glassy ones have 0.15 to 0.4 of it, and some lie between.", "The hybrid's gaps of these glasses can miss those of real films by about 2 eV either way. Silica's is 9.9 eV against a measured 8.9 (Afanas'ev and Stesmans, 2000)."], "this_stack": {"electron_barrier_ev": 0.969, "hole_barrier_ev": 2.259, "r2scan_gap_at_one_k_point_ev": 2.412}, "mean_of_all_stacks": {"electron_barrier_ev": 0.975, "hole_barrier_ev": 2.251, "percent_with_a_gap": 100.0}, "partly_crystallised": false, "strongest_bragg_peak_of_the_cations": 0.275, "mean_atom_of_the_channel_faces": {"bonds_to_insulator_anions": 2.0, "bonds_to_insulator_cations": 0.0, "bonds_along_the_face": 0.0, "share_with_under_four_bonds": 0.0}, "largest_force_left_ev_angstrom": 0.021, "quench_ps": 13.8, "structure_from_learned_potential": {"lattice_angstrom": [[10.9, 0.0, 0.0], [0.0, 10.9, 0.0], [0.0, 0.0, 32.04]], "sites_fractional": [["Ga", 0.9672, 0.001, 0.4305], ["Ga", 0.26, 0.252, 0.4252], ["Ga", 0.9957, 0.5168, 0.4233], ["Ga", 0.2367, 0.7342, 0.4214], ["Ga", 0.5291, 0.0148, 0.4278], ["Ga", 0.7372, 0.2438, 0.4167], ["Ga", 0.4735, 0.4666, 0.423], ["Ga", 0.7695, 0.7642, 0.4272], ["P", 0.1171, 0.3693, 0.3862], ["P", 0.3785, 0.1177, 0.3846], ["P", 0.1217, 0.8872, 0.3877], ["P", 0.3732, 0.6183, 0.3817], ["P", 0.6173, 0.3747, 0.3787], ["P", 0.8734, 0.1227, 0.3799], ["P", 0.6248, 0.8686, 0.3844], ["P", 0.8658, 0.6262, 0.3813], ["Ga", 0.0002, 0.2481, 0.3399], ["Ga", 0.2494, 0.9992, 0.3417], ["Ga", 0.0022, 0.7551, 0.3419], ["Ga", 0.244, 0.4955, 0.3405], ["Ga", 0.4948, 0.2439, 0.3392], ["Ga", 0.747, 0.9952, 0.3397], ["Ga", 0.4992, 0.747, 0.3404], ["Ga", 0.7459, 0.4993, 0.3388], ["P", 0.125, 0.125, 0.2977], ["P", 0.375, 0.375, 0.2977], ["P", 0.125, 0.625, 0.2977], ["P", 0.375, 0.875, 0.2977], ["P", 0.625, 0.125, 0.2977], ["P", 0.875, 0.375, 0.2977], ["P", 0.625, 0.625, 0.2977], ["P", 0.875, 0.875, 0.2977], ["Ga", 0.0, 0.0, 0.2552], ["Ga", 0.25, 0.25, 0.2552], ["Ga", 0.0, 0.5, 0.2552], ["Ga", 0.25, 0.75, 0.2552], ["Ga", 0.5, 0.0, 0.2552], ["Ga", 0.75, 0.25, 0.2552], ["Ga", 0.5, 0.5, 0.2552], ["Ga", 0.75, 0.75, 0.2552], ["P", 0.125, 0.375, 0.2126], ["P", 0.375, 0.125, 0.2126], ["P", 0.125, 0.875, 0.2126], ["P", 0.375, 0.625, 0.2126], ["P", 0.625, 0.375, 0.2126], ["P", 0.875, 0.125, 0.2126], ["P", 0.625, 0.875, 0.2126], ["P", 0.875, 0.625, 0.2126], ["Ga", 0.0, 0.25, 0.1701], ["Ga", 0.25, 0.0, 0.1701], ["Ga", 0.0, 0.75, 0.1701], ["Ga", 0.25, 0.5, 0.1701], ["Ga", 0.5, 0.25, 0.1701], ["Ga", 0.75, 0.0, 0.1701], ["Ga", 0.5, 0.75, 0.1701], ["Ga", 0.75, 0.5, 0.1701], ["P", 0.125, 0.125, 0.1276], ["P", 0.375, 0.375, 0.1276], ["P", 0.125, 0.625, 0.1276], ["P", 0.375, 0.875, 0.1276], ["P", 0.625, 0.125, 0.1276], ["P", 0.875, 0.375, 0.1276], ["P", 0.625, 0.625, 0.1276], ["P", 0.875, 0.875, 0.1276], ["Ga", 0.0009, 0.9999, 0.0833], ["Ga", 0.2502, 0.2504, 0.0837], ["Ga", 0.004, 0.4971, 0.0851], ["Ga", 0.2549, 0.7475, 0.0839], ["Ga", 0.5024, 0.9973, 0.0849], ["Ga", 0.7531, 0.2471, 0.0854], ["Ga", 0.5005, 0.5005, 0.0835], ["Ga", 0.7513, 0.7503, 0.0836], ["P", 0.1406, 0.3892, 0.0396], ["P", 0.3678, 0.1119, 0.0426], ["P", 0.1235, 0.8663, 0.0408], ["P", 0.3924, 0.6388, 0.0379], ["P", 0.6183, 0.3612, 0.0436], ["P", 0.8904, 0.1404, 0.0405], ["P", 0.6418, 0.8921, 0.04], ["P", 0.8727, 0.6142, 0.0428], ["Ga", 0.0046, 0.2836, 0.9963], ["Ga", 0.259, 0.9764, 0.9969], ["Ga", 0.0161, 0.7198, 0.0009], ["Ga", 0.2569, 0.5289, 0.9947], ["Ga", 0.507, 0.2195, 0.0006], ["Ga", 0.7541, 0.0405, 0.9962], ["Ga", 0.5121, 0.7868, 0.9953], ["Ga", 0.7618, 0.468, 0.0031], ["O", 0.4915, 0.9404, 0.4765], ["O", 0.7119, 0.1693, 0.7951], ["O", 0.8413, 0.9873, 0.9506], ["O", 0.8347, 0.0349, 0.6306], ["O", 0.711, 0.3082, 0.6329], ["Y", 0.6776, 0.13, 0.6588], ["Y", 0.3758, 0.2421, 0.713], ["Y", 0.969, 0.6266, 0.7275], ["O", 0.5921, 0.8346, 0.621], ["O", 0.7296, 0.7059, 0.4811], ["O", 0.0836, 0.2349, 0.9483], ["O", 0.3904, 0.8856, 0.9697], ["Y", 0.1943, 0.4289, 0.7676], ["Y", 0.0106, 0.3197, 0.8553], ["O", 0.876, 0.1929, 0.8832], ["Y", 0.8231, 0.2999, 0.7603], ["O", 0.508, 0.0905, 0.6222], ["Y", 0.3626, 0.5365, 0.6713], ["O", 0.8764, 0.4486, 0.8812], ["O", 0.8655, 0.693, 0.7823], ["O", 0.1419, 0.4478, 0.5293], ["O", 0.3622, 0.9499, 0.8684], ["O", 0.1148, 0.6271, 0.4368], ["Y", 0.2589, 0.2999, 0.9176], ["O", 0.3991, 0.6888, 0.8857], ["O", 0.3368, 0.7422, 0.6893], ["O", 0.1306, 0.508, 0.7086], ["O", 0.1303, 0.6461, 0.7862], ["O", 0.4059, 0.2164, 0.9547], ["O", 0.1253, 0.7281, 0.8775], ["Y", 0.4991, 0.5532, 0.775], ["Y", 0.7001, 0.7695, 0.748], ["Y", 0.0025, 0.5874, 0.9129], ["Y", 0.7601, 0.5517, 0.8334], ["O", 0.0903, 0.8251, 0.7031], ["Y", 0.4947, 0.7406, 0.4814], ["O", 0.3632, 0.3076, 0.5693], ["O", 0.9301, 0.1786, 0.7182], ["Y", 0.2396, 0.7904, 0.7527], ["O", 0.1189, 0.1344, 0.5645], ["O", 0.6298, 0.9299, 0.8851], ["Y", 0.7504, 0.144, 0.5071], ["O", 0.1722, 0.9626, 0.7794], ["Y", 0.0867, 0.0549, 0.7189], ["Y", 0.9605, 0.1741, 0.6034], ["O", 0.2371, 0.5978, 0.6196], ["Y", 0.5661, 0.3391, 0.5876], ["O", 0.1454, 0.4553, 0.8798], ["Y", 0.5146, 0.5562, 0.9251], ["O", 0.623, 0.6762, 0.8108], ["O", 0.3406, 0.4715, 0.9482], ["Y", 0.2783, 0.0896, 0.8261], ["Y", 0.5302, 0.965, 0.5604], ["O", 0.6281, 0.92, 0.7938], ["Y", 0.782, 0.8469, 0.6426], ["O", 0.8803, 0.3777, 0.973], ["Y", 0.2612, 0.6017, 0.8451], ["Y", 0.3922, 0.2217, 0.5106], ["O", 0.3002, 0.9227, 0.6241], ["Y", 0.6134, 0.6536, 0.5871], ["O", 0.1353, 0.1643, 0.8656], ["O", 0.648, 0.484, 0.5496], ["O", 0.6271, 0.1935, 0.8795], ["O", 0.5565, 0.5474, 0.463], ["Y", 0.2862, 0.1229, 0.6107], ["O", 0.5376, 0.5106, 0.634], ["O", 0.5787, 0.1966, 0.5362], ["Y", 0.4951, 0.0815, 0.9122], ["Y", 0.019, 0.3016, 0.5009], ["O", 0.6651, 0.4263, 0.7862], ["Y", 0.2018, 0.4171, 0.5933], ["O", 0.8042, 0.3132, 0.4642], ["O", 0.2909, 0.7363, 0.4766], ["O", 0.9228, 0.7298, 0.954], ["O", 0.3444, 0.048, 0.5433], ["O", 0.8609, 0.6925, 0.8725], ["Y", 0.1872, 0.7784, 0.6449], ["O", 0.0326, 0.3528, 0.6211], ["O", 0.8016, 0.7325, 0.5839], ["Y", 0.512, 0.8188, 0.8403], ["O", 0.9487, 0.506, 0.4796], ["Y", 0.6724, 0.4444, 0.686], ["O", 0.3057, 0.3291, 0.6531], ["O", 0.1849, 0.244, 0.7371], ["O", 0.6094, 0.4565, 0.8736], ["O", 0.6109, 0.2515, 0.7113], ["O", 0.8844, 0.2463, 0.5445], ["Y", 0.7526, 0.0573, 0.8495], ["Y", 0.1252, 0.6352, 0.5043], ["Y", 0.8482, 0.8248, 0.524], ["O", 0.9823, 0.0818, 0.4811], ["O", 0.357, 0.4489, 0.8149], ["O", 0.3818, 0.3488, 0.45], ["O", 0.5071, 0.7625, 0.545], ["Y", 0.7457, 0.3292, 0.9151], ["O", 0.8647, 0.4446, 0.7089], ["Y", 0.735, 0.497, 0.4904], ["O", 0.6, 0.7293, 0.9498], ["Y", 0.2708, 0.8281, 0.9146], ["O", 0.9182, 0.9431, 0.8637], ["O", 0.1734, 0.9789, 0.9463], ["Y", 0.7727, 0.8182, 0.9213], ["Y", 0.5271, 0.3018, 0.8315], ["O", 0.6315, 0.1348, 0.9708], ["O", 0.8739, 0.8751, 0.4508], ["O", 0.4044, 0.0427, 0.7113], ["Y", 0.5776, 0.0706, 0.7548], ["O", 0.6422, 0.1298, 0.4451], ["O", 0.3826, 0.2128, 0.8711], ["Y", 0.0081, 0.0648, 0.915], ["O", 0.6528, 0.9448, 0.7002], ["O", 0.7245, 0.9699, 0.5377], ["Y", 0.048, 0.3315, 0.6867], ["O", 0.0563, 0.8186, 0.5265], ["Y", 0.1565, 0.0061, 0.5161], ["Y", 0.9859, 0.7865, 0.8302], ["O", 0.3784, 0.7198, 0.7958], ["O", 0.3803, 0.4416, 0.7307], ["O", 0.8301, 0.7293, 0.6943], ["O", 0.9924, 0.3741, 0.7906], ["O", 0.1181, 0.1227, 0.6559], ["O", 0.1385, 0.6305, 0.9701], ["O", 0.4282, 0.1763, 0.7856], ["Y", 0.4606, 0.9041, 0.6671], ["O", 0.6648, 0.4725, 0.9568], ["O", 0.2077, 0.1858, 0.476], ["O", 0.5907, 0.6169, 0.7185]]}, "structure_after_r2scan": {"lattice_angstrom": [[10.9, 0.0, 0.0], [0.0, 10.9, 0.0], [0.0, 0.0, 32.04]], "sites_fractional": [["Ga", 0.9703, 0.0041, 0.4318], ["Ga", 0.2608, 0.2576, 0.4263], ["Ga", 0.9998, 0.5205, 0.4243], ["Ga", 0.2388, 0.7374, 0.4219], ["Ga", 0.5331, 0.02, 0.4296], ["Ga", 0.74, 0.2477, 0.4175], ["Ga", 0.4755, 0.4713, 0.4233], ["Ga", 0.7717, 0.7675, 0.428], ["P", 0.1183, 0.3721, 0.3863], ["P", 0.3791, 0.1201, 0.386], ["P", 0.1225, 0.889, 0.388], ["P", 0.374, 0.6209, 0.3816], ["P", 0.6181, 0.3765, 0.379], ["P", 0.8751, 0.1248, 0.3806], ["P", 0.6255, 0.8715, 0.3853], ["P", 0.8666, 0.6273, 0.3821], ["Ga", 0.0013, 0.2493, 0.34], ["Ga", 0.2507, 0.0006, 0.342], ["Ga", 0.0028, 0.7556, 0.3423], ["Ga", 0.2451, 0.4969, 0.3406], ["Ga", 0.4955, 0.2447, 0.3398], ["Ga", 0.7485, 0.9968, 0.3402], ["Ga", 0.5008, 0.7487, 0.3406], ["Ga", 0.7471, 0.5002, 0.339], ["P", 0.125, 0.125, 0.2977], ["P", 0.375, 0.375, 0.2977], ["P", 0.125, 0.625, 0.2977], ["P", 0.375, 0.875, 0.2977], ["P", 0.625, 0.125, 0.2977], ["P", 0.875, 0.375, 0.2977], ["P", 0.625, 0.625, 0.2977], ["P", 0.875, 0.875, 0.2977], ["Ga", 0.0, 0.0, 0.2552], ["Ga", 0.25, 0.25, 0.2552], ["Ga", 0.0, 0.5, 0.2552], ["Ga", 0.25, 0.75, 0.2552], ["Ga", 0.5, 0.0, 0.2552], ["Ga", 0.75, 0.25, 0.2552], ["Ga", 0.5, 0.5, 0.2552], ["Ga", 0.75, 0.75, 0.2552], ["P", 0.125, 0.375, 0.2126], ["P", 0.375, 0.125, 0.2126], ["P", 0.125, 0.875, 0.2126], ["P", 0.375, 0.625, 0.2126], ["P", 0.625, 0.375, 0.2126], ["P", 0.875, 0.125, 0.2126], ["P", 0.625, 0.875, 0.2126], ["P", 0.875, 0.625, 0.2126], ["Ga", 0.0, 0.25, 0.1701], ["Ga", 0.25, 0.0, 0.1701], ["Ga", 0.0, 0.75, 0.1701], ["Ga", 0.25, 0.5, 0.1701], ["Ga", 0.5, 0.25, 0.1701], ["Ga", 0.75, 0.0, 0.1701], ["Ga", 0.5, 0.75, 0.1701], ["Ga", 0.75, 0.5, 0.1701], ["P", 0.125, 0.125, 0.1276], ["P", 0.375, 0.375, 0.1276], ["P", 0.125, 0.625, 0.1276], ["P", 0.375, 0.875, 0.1276], ["P", 0.625, 0.125, 0.1276], ["P", 0.875, 0.375, 0.1276], ["P", 0.625, 0.625, 0.1276], ["P", 0.875, 0.875, 0.1276], ["Ga", 0.9996, 0.0009, 0.0837], ["Ga", 0.2489, 0.2515, 0.0842], ["Ga", 0.0022, 0.4985, 0.0854], ["Ga", 0.2526, 0.7493, 0.0838], ["Ga", 0.5011, 0.9985, 0.0853], ["Ga", 0.7512, 0.2481, 0.0858], ["Ga", 0.4984, 0.5023, 0.0838], ["Ga", 0.7495, 0.7522, 0.0841], ["P", 0.1378, 0.3897, 0.0404], ["P", 0.3659, 0.1134, 0.0436], ["P", 0.1204, 0.868, 0.0412], ["P", 0.3898, 0.6408, 0.0379], ["P", 0.6142, 0.3612, 0.0448], ["P", 0.8876, 0.141, 0.041], ["P", 0.64, 0.8942, 0.0405], ["P", 0.8692, 0.6158, 0.044], ["Ga", 0.9981, 0.2859, 0.9975], ["Ga", 0.257, 0.9798, 0.9979], ["Ga", 0.0094, 0.7223, 0.0017], ["Ga", 0.2502, 0.5307, 0.9957], ["Ga", 0.5026, 0.2213, 0.0011], ["Ga", 0.7493, 0.0431, 0.9966], ["Ga", 0.5084, 0.7914, 0.9957], ["Ga", 0.7561, 0.4708, 0.005], ["O", 0.4977, 0.948, 0.4791], ["O", 0.7269, 0.1504, 0.7928], ["O", 0.8352, 0.991, 0.9508], ["O", 0.837, 0.0469, 0.6328], ["O", 0.7131, 0.3172, 0.6318], ["Y", 0.677, 0.1413, 0.6591], ["Y", 0.3631, 0.2617, 0.7146], ["Y", 0.9585, 0.6446, 0.7263], ["O", 0.5912, 0.8408, 0.6204], ["O", 0.7319, 0.7117, 0.4823], ["O", 0.0772, 0.2381, 0.9497], ["O", 0.3865, 0.8901, 0.9704], ["Y", 0.177, 0.4428, 0.77], ["Y", 0.0006, 0.3241, 0.857], ["O", 0.8693, 0.1985, 0.8873], ["Y", 0.8083, 0.3037, 0.7593], ["O", 0.5129, 0.0948, 0.62], ["Y", 0.3829, 0.5558, 0.6739], ["O", 0.8665, 0.4521, 0.884], ["O", 0.8542, 0.716, 0.7803], ["O", 0.1468, 0.4579, 0.5327], ["O", 0.3541, 0.955, 0.8688], ["O", 0.119, 0.6298, 0.4381], ["Y", 0.2502, 0.3024, 0.9191], ["O", 0.3906, 0.6943, 0.8877], ["O", 0.337, 0.7606, 0.6923], ["O", 0.1149, 0.5196, 0.7121], ["O", 0.1176, 0.6561, 0.7902], ["O", 0.3998, 0.218, 0.9556], ["O", 0.1174, 0.7335, 0.8798], ["Y", 0.4885, 0.5529, 0.7774], ["Y", 0.6815, 0.7716, 0.7463], ["Y", 0.9948, 0.5916, 0.9143], ["Y", 0.7492, 0.551, 0.8356], ["O", 0.0796, 0.8198, 0.704], ["Y", 0.4978, 0.7466, 0.4805], ["O", 0.365, 0.314, 0.5703], ["O", 0.9269, 0.1904, 0.7178], ["Y", 0.2326, 0.793, 0.7539], ["O", 0.1201, 0.1288, 0.5678], ["O", 0.6242, 0.9348, 0.8829], ["Y", 0.7569, 0.1528, 0.508], ["O", 0.1763, 0.9725, 0.7771], ["Y", 0.0826, 0.0696, 0.7193], ["Y", 0.965, 0.1831, 0.605], ["O", 0.2486, 0.6101, 0.6236], ["Y", 0.5686, 0.3494, 0.5864], ["O", 0.1352, 0.4589, 0.8816], ["Y", 0.5065, 0.5635, 0.9277], ["O", 0.6159, 0.678, 0.811], ["O", 0.3324, 0.4734, 0.949], ["Y", 0.273, 0.0966, 0.826], ["Y", 0.5328, 0.9719, 0.5578], ["O", 0.5784, 0.9118, 0.7854], ["Y", 0.7791, 0.8571, 0.6422], ["O", 0.8722, 0.379, 0.9751], ["Y", 0.2525, 0.6066, 0.8477], ["Y", 0.3942, 0.2308, 0.511], ["O", 0.2976, 0.9324, 0.6253], ["Y", 0.6198, 0.6635, 0.5852], ["O", 0.1266, 0.1675, 0.8659], ["O", 0.6539, 0.4923, 0.5489], ["O", 0.6195, 0.2008, 0.8801], ["O", 0.5584, 0.5527, 0.4632], ["Y", 0.2916, 0.1298, 0.6105], ["O", 0.5457, 0.5234, 0.6317], ["O", 0.5823, 0.2086, 0.5352], ["Y", 0.4879, 0.0843, 0.9123], ["Y", 0.0247, 0.3138, 0.5021], ["O", 0.6522, 0.422, 0.7919], ["Y", 0.2113, 0.4305, 0.5969], ["O", 0.8091, 0.3191, 0.4645], ["O", 0.2944, 0.7434, 0.477], ["O", 0.9141, 0.7338, 0.9551], ["O", 0.3465, 0.058, 0.5433], ["O", 0.8538, 0.6938, 0.8727], ["Y", 0.189, 0.786, 0.6466], ["O", 0.0404, 0.3622, 0.6225], ["O", 0.8056, 0.7446, 0.584], ["Y", 0.5011, 0.8213, 0.8397], ["O", 0.9547, 0.511, 0.4809], ["Y", 0.6822, 0.4583, 0.682], ["O", 0.3202, 0.3518, 0.6546], ["O", 0.1752, 0.257, 0.7392], ["O", 0.6004, 0.4643, 0.8769], ["O", 0.6317, 0.2702, 0.7131], ["O", 0.8919, 0.2536, 0.5457], ["Y", 0.7526, 0.0686, 0.8527], ["Y", 0.1294, 0.6417, 0.5053], ["Y", 0.8531, 0.8341, 0.5237], ["O", 0.9835, 0.0828, 0.483], ["O", 0.3483, 0.4507, 0.8186], ["O", 0.3833, 0.3543, 0.4507], ["O", 0.5091, 0.7692, 0.544], ["Y", 0.7361, 0.3345, 0.918], ["O", 0.8627, 0.4542, 0.7102], ["Y", 0.7382, 0.5032, 0.4895], ["O", 0.5963, 0.7363, 0.9501], ["Y", 0.2639, 0.8348, 0.9151], ["O", 0.9122, 0.946, 0.8657], ["O", 0.1694, 0.9852, 0.9479], ["Y", 0.7678, 0.8233, 0.9205], ["Y", 0.511, 0.3123, 0.835], ["O", 0.627, 0.1381, 0.9712], ["O", 0.8772, 0.8774, 0.4513], ["O", 0.4171, 0.0725, 0.7056], ["Y", 0.5728, 0.0808, 0.7536], ["O", 0.6471, 0.1339, 0.4465], ["O", 0.3731, 0.2141, 0.8729], ["Y", 0.0042, 0.068, 0.9166], ["O", 0.6534, 0.9534, 0.699], ["O", 0.7298, 0.9789, 0.5386], ["Y", 0.038, 0.3463, 0.6885], ["O", 0.06, 0.8244, 0.5274], ["Y", 0.1579, 0.0116, 0.5169], ["Y", 0.9765, 0.7883, 0.8308], ["O", 0.3657, 0.7146, 0.7979], ["O", 0.3607, 0.4589, 0.7338], ["O", 0.8059, 0.7222, 0.6914], ["O", 0.9765, 0.3825, 0.7932], ["O", 0.1264, 0.1372, 0.6586], ["O", 0.1287, 0.6294, 0.9719], ["O", 0.4258, 0.1868, 0.7864], ["Y", 0.4621, 0.9188, 0.6656], ["O", 0.6553, 0.4773, 0.9597], ["O", 0.2058, 0.1981, 0.478], ["O", 0.5707, 0.6105, 0.718]]}, "definitions": "The barrier for holes is the channel's valence edge less the insulator's, and that for electrons is the insulator's conduction edge less the channel's. By our own rule, the glass's valence edge passes over one filled level for every 20 anions, which in oxides usually puts it 0.2 to 0.7 eV under the highest, and with nitrogen can put it further. Its conduction edge passes over up to as many empty levels that are spread over fewer than ten atoms.", "run_times": ["r²SCAN and HSE06 on the channel's crystal in our DFT code (8 atoms): 15 s on 16 vCPUs (AMD EPYC).", "melt, quench and vibrations of the glass with PET-MAD, 6 runs (100 atoms): 794 to 1,457 s each on 4 vCPUs (AMD EPYC, Intel Xeon).", "r²SCAN relaxation of the glass in our DFT code, 6 runs (100 atoms): 71 to 793 s each on 16 vCPUs (AMD EPYC, Intel Xeon).", "levels of the glass in our DFT code, once with HSE06 and twice with dielectric-dependent PBE0, 6 runs (100 atoms): 268 to 374 s each on 16 vCPUs (AMD EPYC, Intel Xeon).", "melt and quench of the insulator on the channel with PET-MAD, 10 runs (215 atoms): 525 to 1,135 s each on 16 vCPUs (AMD EPYC, Intel Xeon).", "r²SCAN relaxation of the stack in our DFT code, 10 runs (215 atoms): 149 to 387 s each on 16 vCPUs (AMD EPYC, Intel Xeon)."]}